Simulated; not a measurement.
{"formula": "Sb4Te2Se", "space_group": "R-3m", "property": "orbital make-up of the electronic states", "method": {"name": "r²SCAN+rVV10, with Löwdin's projections of the states", "program": "our DFT code", "known_error": "In our tests on 61 crystals, our DFT code and VASP agreed within 0.05 eV on a centre and 1 point on a share nine times in ten, but another choice of orbitals often changes a share by 10 to 60% of itself, and typically moves a centre by 0.1 eV, or by 0.3 for an early metal's d and 0.7 for a metal's p."}, "notes": ["Our DFT code projects the states on free atoms' orbitals, made orthogonal by Löwdin's method, and our own script averages over energy, so counts and shares are approximate.", "A shell's centre is the mean energy of the middle 80% of its filled states, over all its element's atoms, and its marks are the means around their 10% and 90% points. Its count includes its share of the bonds, so a formally empty shell has one too.", "Energies are from the Fermi level, and states are counted down to −17 eV. A shell may have gaps between its marks, so its centre is a mean and needn't be a level. Weight in a distant band can pull a mark far out, and the centre too.", "Densities of states are of both spins, and are converged to about 5%, except beside narrow peaks and in dips. Those at the Fermi level are averaged over about 0.1 eV, so beside a steep edge they take in its tail.", "The rest of the states lies in shells that aren't named, such as most elements' outer s, or in no orbital, as between the atoms.", "These states are calculated without spin–orbit coupling, which would split Sb 5p, Se 4p and Te 5p."], "caution": "The crystal's structure or ground state is in some doubt; see the notes after the results.", "structure": {"cell": {"a": 4.236, "c": 83.889}, "sites": [["Sb", "6c", 0, 0, 0.0328], ["Sb", "6c", 0, 0, 0.2473], ["Sb", "6c", 0, 0, 0.319], ["Sb", "6c", 0, 0, 0.4613], ["Te", "6c", 0, 0, 0.1849], ["Te", "6c", 0, 0, 0.3988], ["Se", "6c", 0, 0, 0.1069]], "relaxed_in": "r²SCAN+rVV10", "starting_structure": "a calculated one, made by putting other elements into a structure from the Materials Project or the Crystallography Open Database and relaxing it with the learned potential PET-OMat"}, "values": {"filled_shells": {"Sb 5s": {"electrons_per_atom": 1.9, "centre_eV": -9.43, "lower_mark_eV": -12.5, "upper_mark_eV": -3.2}, "Sb 5p": {"electrons_per_atom": 2.9, "centre_eV": -3.92, "lower_mark_eV": null, "upper_mark_eV": -1.6}, "Te 5s": {"electrons_per_atom": 1.9, "centre_eV": -11.79, "lower_mark_eV": -13.1, "upper_mark_eV": -7.6}, "Te 5p": {"electrons_per_atom": 4.2, "centre_eV": -3.31, "lower_mark_eV": -6.5, "upper_mark_eV": -1.4}, "Se 4p": {"electrons_per_atom": 4.5, "centre_eV": -3.62, "lower_mark_eV": -7.0, "upper_mark_eV": -1.4}}, "states_at_the_fermi_level_per_eV_per_atom": 0.038, "mean_states_per_eV_per_atom_in_ranges_from_the_fermi_level": {"−1.5 to 0 eV": 0.3, "−0.3 to 0 eV": 0.046, "0 to 0.3 eV": 0.093, "0 to 1.5 eV": 0.58}, "shares_at_the_fermi_level_percent": {"Sb 5p": 65, "Te 5p": 16, "Sb 5s": 8, "Te 5s": 5, "Se 4p": 2, "the rest": 5}, "states_at_the_fermi_level_per_eV_per_atom_of_its_element": {"Sb 5s": 0.006, "Sb 5p": 0.043, "Te 5s": 0.006, "Te 5p": 0.021, "Se 4p": 0.004}}, "ground_state": {"method": "r²SCAN+rVV10", "program": "our DFT code", "energy_above_hull_meV_per_atom": 4, "magnetic_order": "none"}, "notes_on_the_results": {"notes": ["Part of Sb 5p lies far down, among the s bands, which pull its lower mark down to −9.1 eV, so that isn't given as a value.", "Within 1.5 eV of the Fermi level the density of states, per eV and atom and averaged over about 0.1 eV, is highest (0.85) at +0.80 eV. Within 1.5 eV of the Fermi level it is lowest (0.034) at +0.05 eV.", "The remaining notes are on the crystal's structure and ground state.", "The ground state's bands, in r²SCAN+rVV10, touch or overlap only slightly, and that functional can close a real gap.", "Spin–orbit coupling takes the ground state's density of states at the Fermi level from 0.04 to 0.08 per eV per atom."]}, "run_times": {"this_property": ["Our DFT code, r²SCAN+rVV10 single point with density of states (14 atoms, 10×10×10 k-mesh, 18×18×18 k-mesh for the density of states): 4.0 min on 16 vCPUs (AMD EPYC)."]}}